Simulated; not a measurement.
{"formula": "U2NpO6", "space_group": "P-3m1", "property": "magnetic ordering temperature, exchange couplings and magnons", "method": {"name": "r²SCAN+U (U = 1 eV on uranium and 1 eV on Np) fit to collinear orders' energies, with a classical Monte Carlo", "program": "The DFT code and UppASD 6.0.2", "known_error": "Our tests had too few crystals with such spins to give its error."}, "notes": ["These values belong to the calculated collinear order, which may well not be the real one, and another order would have others.", "Because of the f moments of Np and U, none of the figures below is given as a value.", "The couplings are from the energies of collinear orders, with the relaxed crystal held. 14 runs were made, in cells of up to 18 atoms. The k-meshes have 72 to 144 points. The order's distortion, which is averaged out of the structure, is left out of these runs too. It lowers the calculated order, so the model can understate that order's stability and its ordering temperature.", "The Curie–Weiss temperature is much rougher than an ordering temperature, and can have the wrong sign where couplings compete.", "With a U the couplings and magnons may still be too strong. Classical spins order too low, which can hide that in the temperature.", "The remaining notes are on the crystal's structure and ground state.", "The ground state's moments on uranium and neptunium are the spins alone, without the orbital moments that spin–orbit coupling brings. The real moments on uranium and neptunium, and their order, may be quite different, or they may vanish.", "An order of f orbitals can distort a crystal far more here than it really does.", "In our tests on UO₂, CeO₂ and CeF₃, the gap in r²SCAN+U was about 1 to 3 eV too narrow (against the measured gaps in Chen and Kaltsoyannis, J. Phys. Chem. C 126, 11426, 2022; Lukens et al., Chemical Science, 2023; and Itoh et al., Journal of Luminescence, 2009).", "r²SCAN+U can choose the wrong magnetic order, or give one to a crystal that really has none."], "caution": "Some of these results are doubtful; see the notes after them.", "values": {"curie_temperature_K": null}, "structure": {"cell": {"a": 3.849, "c": 9.546}, "sites": [["U", "2d", "1/3", "2/3", 0.3319], ["Np", "1a", 0, 0, 0], ["O", "2c", 0, 0, 0.2484], ["O", "2d", "1/3", "2/3", 0.0823], ["O", "2d", "1/3", "2/3", 0.5846]], "relaxed_in": "r²SCAN+U (U = 1 eV on uranium and 1 eV on Np)", "starting_structure": "a calculated one from the Alexandria database"}, "ground_state": {"method": "r²SCAN+U", "program": "dft", "energy_above_hull_meV_per_atom": 11, "magnetic_order": "ferromagnetic", "kind_of_order_is_decided_in_this_method": false}, "notes_on_the_results": {"notes": ["They are fitted to E = −Σ J e·e over pairs of unit vectors, so a positive J favours parallel spins. There are 7 couplings, out to 6.7 Å, which take in those of longer bonds. Of the couplings, 1 is too small to tell from none, and taken as none. The fit has no separate term for 4 bonds within that reach, the shortest at 6.67 Å, so their couplings are either missing or taken in by others. The model lacks a coupling between spins two steps apart along a row of neighbours, at 7.7 Å, which no order in a merely doubled cell can show. The fit misses the energies by 0.02 meV per spin, where those energies span 8.4 meV per spin. The spins are U 2.0 and Np 3.0 μB, by the orders' net moments. Spin–orbit coupling is left out, and the functional describes the f moments of Np and U badly, so what follows may be far from the truth.", "The chief couplings in meV, each with the first atom's number of such neighbours: U–U +1.11 (6 at 3.85 Å), +0.25 (3 at 3.90 Å), −0.05 (3 at 5.48 Å); Np–Np +0.97 (6 at 3.85 Å); U–Np +1.44 (3 at 3.87 Å), −0.10 (3 at 5.46 Å).", "All of one atom's couplings add up to: U +11.3, Np +13.9 meV.", "In the model this order is stable against every small turn, so no spiral, canting or other order lies lower. But the coupling that the model lacks, two steps along a row, can turn such an order into a spiral, and usually lowers the ordering temperature. So a spiral isn't ruled out for the crystal.", "In a classical Monte Carlo (UppASD) it orders at 35 K, against 47 K in mean field. The Curie–Weiss temperature is +47 K for these classical spins.", "Magnons, by UppASD's linear spin-wave theory without anisotropy: their band is 15 meV wide, and the stiffness D of ħω = Dq² is 19 meV Å², the geometric mean of three principal values that run from 12 to 25. That is an exchange stiffness A of 0.44 pJ/m.", "With the same couplings, quantum spins that all had one S would have mean-field and Curie–Weiss temperatures (S + 1)/S times as large as these classical ones. But the model's moments differ in size, and if the real spins do too, no such factor holds.", "The remaining notes are on the crystal's structure and ground state.", "The magnetic order is undecided, since the lowest states are too close to rank with confidence.", "The gap depends on the order: in r²SCAN+U and on the same k-points, another state, with opposed spins and no net moment, has a gap that is 0.18 eV wider.", "An order of the f orbitals strains the crystal by up to 1.0% and shifts atoms by up to 0.03 Å, which is averaged out in the structure that is given."]}, "run_times": {"this_property": ["r²SCAN+U single point, 11 runs (18 atoms, spin-polarised): from 62 s (72 k-points) to 5.7 min (144 k-points) on 16 vCPUs (Intel Xeon), summing to 34 min.", "r²SCAN+U single point, 3 runs (9 atoms, 144 k-points, spin-polarised): 2.4 to 4.5 min each on 4 vCPUs (Intel Xeon), summing to 11 min.", "UppASD, classical Heisenberg Monte Carlo temperature scan with the model's ground state and spin waves (3 spins and 27 couplings per cell, supercells of some thousands of spins): 20 s on 16 vCPUs (AMD EPYC).", "Together these used 9.8 vCPU-hours."]}}